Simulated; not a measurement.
{"formula": "Nb4GaC2", "space_group": "R-3m", "property": "plasma frequency and Fermi velocity", "method": {"name": "r²SCAN", "program": "The DFT code and BoltzTraP2 26.3.1", "known_error": "In our tests on 28 metals, its plasma frequencies missed the measured ones by 13% in the median and were mostly too high, most of all in the magnets Fe and FeSn, at 1.7 and 2.6 times the measured."}, "notes": ["BoltzTraP2 interpolated the bands from 228 irreducible k-points. The sums over the Fermi surface are at 300 K, without spin–orbit coupling. The plasma frequency is Drude's, unscreened. All electrons are taken to have one mean free path λ, which isn't calculated. Correlations that make electrons heavier are left out."], "values": {"plasma_frequency_eV": 4.43, "rms_fermi_velocity_1e5_m_per_s": 4.97, "resistivity_times_mean_free_path_1e-16_ohm_m2": 14.1, "lowest_plasma_frequency_eV": 4.39, "highest_plasma_frequency_eV": 4.52, "resistivity_times_mean_free_path_along_best_axis_1e-16_ohm_m2": 13.7, "resistivity_times_mean_free_path_along_worst_axis_1e-16_ohm_m2": 15.0}, "structure": {"cell": {"a": 3.139, "c": 35.344}, "sites": [["Nb", "6c", 0, 0, 0.1311], ["Nb", "6c", 0, 0, 0.2715], ["Ga", "3a", 0, 0, 0], ["C", "6c", 0, 0, 0.4301]], "relaxed_in": "r²SCAN", "starting_structure": "a calculated one from the Alexandria database"}, "ground_state": {"method": "r²SCAN", "program": "dft", "energy_above_hull_meV_per_atom": 71, "magnetic_order": "none"}, "notes_on_the_results": {"notes": ["The plasma frequency is 4.39 eV in the ab plane and 4.52 along c, with a root mean square of 4.43. On their own k-mesh, these sums have 0.44 states per eV and atom at the Fermi level.", "The resistivity times λ is 13.7 × 10⁻¹⁶ Ω m² in the ab plane and 15.0 along c, with a harmonic mean of 14.1."]}, "run_times": {"this_property": ["r²SCAN single point with band energies, 2 runs (7 atoms, 578 k-points): 19 s (bands at 111 k-points) and 25 s (bands at 228 k-points) on 4 vCPUs (Intel Xeon).", "r²SCAN single point with band energies (7 atoms, 578 k-points, bands at 320 k-points): 11 s on 16 vCPUs (Intel Xeon).", "BoltzTraP2, band interpolation and Boltzmann transport, 2 runs (7 atoms, 5 bands): 8 s (228 irreducible k-points) and 9 s (111 irreducible k-points) on 4 vCPUs (AMD EPYC).", "Together these used 7.0 vCPU-minutes."]}}